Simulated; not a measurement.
{"formula": "Be2(BO3)(OH)", "space_group": "Pbca", "property": "relaxed structure and ground state", "method": {"name": "r²SCAN0", "program": "dft", "in_general": "The crystal is relaxed with density functional theory in a plane-wave PAW code, using r²SCAN0, a hybrid of r²SCAN with a quarter of exact exchange, with spin. DFT starts from a learned potential's guess (PET-MAD or PET-OMat) where that lies near the starting structure, and from the starting structure too where the guess goes far. A few collinear magnetic orders are tried wherever a moment survives, and the relaxation keeps the starting symmetry unless such an order lowers it. All this is at 0 K, for perfectly ordered crystals, without zero-point energy, spin–orbit coupling, a Hubbard U or long-range dispersion forces. Here r²SCAN relaxes each crystal first and searches its magnetic orders. r²SCAN0 then relaxes it again on a coarser k-mesh, and its energy is corrected to the usual mesh by the change that r²SCAN shows between the two. In HSE06, where we tested it, that leaves an error of about 2 meV per atom in an insulator, and up to 20 in a metal. Where both functionals give a crystal no moments and a gap of over 0.15 eV, and r²SCAN shows that the coarser mesh displaces its structure, that is corrected in the same way."}, "structure": {"cell": {"a": 4.402, "b": 9.702, "c": 12.084}, "sites": [["Be", "8c", 0.2227, 0.2365, 0.068], ["Be", "8c", 0.2401, 0.0016, 0.1889], ["H", "8c", 0.0398, 0.1861, 0.7235], ["B", "8c", 0.2268, 0.1056, 0.3934], ["O", "8c", 0.0823, 0.6, 0.1026], ["O", "8c", 0.1172, 0.6867, 0.4658], ["O", "8c", 0.1187, 0.5369, 0.3125], ["O", "8c", 0.2043, 0.1618, 0.6745]], "relaxed_in": "r²SCAN0", "starting_structure": "a calculated one from the Materials Project", "before_relaxation": {"space_group": "Pbca", "cell": {"a": 4.431, "b": 9.731, "c": 12.124}, "sites": [["Be", "8c", 0.222, 0.2354, 0.068], ["Be", "8c", 0.2397, 0.0004, 0.1893], ["H", "8c", 0.0369, 0.1876, 0.7247], ["B", "8c", 0.2262, 0.1046, 0.3938], ["O", "8c", 0.0829, 0.5985, 0.1021], ["O", "8c", 0.118, 0.6865, 0.4662], ["O", "8c", 0.1188, 0.5357, 0.3127], ["O", "8c", 0.2042, 0.1638, 0.6757]]}}, "values": {"volume_Å3_per_atom": 8.06, "density_g_per_cm3": 2.42, "formation_energy_eV_per_atom": -2.585, "band_gap_eV": 8.91, "least_direct_gap_eV": 8.91, "magnetic_order": "none"}, "notes_on_the_results": {"notes": ["Relaxed Be₂(BO₃)(OH): space group Pbca, 64 atoms in the primitive cell, 8.06 Å³ per atom, 2.42 g/cm³", "Neighbours: Be1 and Be2 have 4 O at 1.60 to 1.65 Å [BeO₄ tetrahedron, angles 104 to 116°]. H has 1 O at 0.96 Å, and faces 1 O at 1.94 Å (O–H···O 159°). B has 3 O at 1.36 Å. O1, O2 and O3 have 1 B at 1.36 Å and 2 Be at 1.60 to 1.65 Å. O4 has 1 H at 0.96 Å and 2 Be at 1.61 and 1.62 Å (Be–O–Be 132°). The shortest Be–Be distance is 2.65 Å.", "Formation energy: −2.585 eV per atom, from hcp Be (space group P6_3/mmc), H₂ molecules, α-rhombohedral B (space group R-3m) and O₂ molecules.", "Magnetism: no moments.", "r²SCAN had relaxed the crystal to 8.19 Å³ per atom.", "Band gap (r²SCAN0): 8.91 eV, direct, at Γ. On this structure r²SCAN's gap is 6.62 eV, and direct."]}, "run_times": {"this_calculation": ["The learned potential PET-MAD, first guess at the structure, which DFT may not use (64 atoms): 17 s on 4 vCPUs (AMD EPYC).", "r²SCAN single point, 3 runs (64 atoms): from 16 s (84 k-points) to 46 s (20 k-points, spin-polarised) on 16 vCPUs, summing to 86 s.", "r²SCAN single point (64 atoms, 6 k-points): 8 s on 4 vCPUs (AMD EPYC).", "r²SCAN relaxation (64 atoms, 20 k-points, 6 steps): 9 s on 16 vCPUs (AMD EPYC).", "r²SCAN0 relaxation (64 atoms, 6 k-points, 6 steps): 49 s on 16 vCPUs (AMD EPYC).", "r²SCAN single point with band energies, 2 runs (64 atoms, 20 k-points): 8 s (bands at 4 k-points) and 14 s (bands at 54 k-points) on 16 vCPUs (AMD EPYC).", "r²SCAN0 single point (64 atoms, 12 k-points): 20 s on 16 vCPUs (AMD EPYC).", "Together these used 51 vCPU-minutes."]}}